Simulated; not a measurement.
{"material": "amorphous La₀.₆Ta₀.₄O₁.₉ on monolayer MoS₂", "family": "amorphous insulators on monolayer channels", "design": {"channel": "MoS2", "host": "La", "guest": "Ta", "share": 0.4, "nitrogen": 0}, "what": "one periodic stack of partly crystallised La₀.₆Ta₀.₄O₁.₉ and monolayer MoS₂, with two interfaces", "formula": "La22Mo12Ta14H8O72S24", "method": "A stack is periodic, with one perfect trigonal prismatic sheet of 12 formula units between the two faces of a film of the insulator. The film was melted and quenched alone by the learned potential PET-MAD, with every mass set to 25 u, and four hydrogens on each face, which extra anions balance (two H₂O in an oxide). Restraints kept it within 21 Å, the anions apart, and each hydrogen on an anion near its face. That potential, with D3's dispersion, laid the sheet on the film and set the stack's height. Then r²SCAN+rVV10 relaxed its atoms for up to about eight steps at Γ, and r²SCAN at one other k-point lined up the sheet and the film's middle by the potentials at their atoms. The insulator's edges are medians over 6 cells of the glass alone, which PET-MAD quenched and r²SCAN relaxed. They are from PBE0 with 1/ε∞ of exact exchange, in one snapshot of PET-MAD's zero-point and 300 K vibrations. The sheet is cut from the 2H crystal, as r²SCAN+rVV10 relaxes that. Its edges are the free sheet's in HSE06, each moved as spin–orbit coupling moves r²SCAN's. The code is our DFT code, but for the crystal, the spin–orbit shifts and the glass's ε∞, which are VASP's.", "check_against_measurements": {"summary": "This method failed its check, against 20 barriers for holes by photoemission on MoS₂ and WS₂ of one or more layers. A change of insulator was 1.31 eV off (root mean square), where 0.5 was allowed and predicting no change gives 1.28. The values were 1.0 eV off, and the worst, one each of TiO₂ and ZnO, 2.5 eV. Three changes of channel on silica were 0.95 eV off, against 0.57. Six conduction edges by internal photoemission were from 0.4 eV too low to 1.4 eV too high. These figures are from before hydrogen was tethered to the anions in the melt. The channel's gap, which the barrier for electrons subtracts, is unchecked, as are the density, the permittivity and the bonds.", "properties": {}}, "caveats": ["The barriers rest on the dipoles of the film's faces, which the potential and the assumed amount of hydrogen set, and the standard errors leave that out. The potential feels no long-range field, and nothing keeps a film unpolarised. So a stack's barriers are for the film's middle, between faces whose own can differ by 2 eV. An insulator that is grown on a sheet may meet it quite differently, and its screening of the sheet's gap isn't included.", "A stack has a gap if r²SCAN gives it over 0.3 eV at its one k-point. The others are averaged in, and the mean is unsound if they are the majority.", "By our own rule, a cell is partly crystallised if its cations' strongest Bragg peak is over half a perfect crystal's. Glassy ones have 0.15 to 0.4 of it, and some lie between.", "The hybrid's gaps of these glasses can miss those of real films by about 2 eV either way. Silica's is 9.9 eV against a measured 8.9 (Afanas'ev and Stesmans, 2000).", "The quick quench leaves defects in some films, such as molecules of water, or silicon with under four anions."], "this_stack": {"electron_barrier_ev": 2.941, "hole_barrier_ev": 0.844, "r2scan_gap_at_one_k_point_ev": 1.858}, "mean_of_all_stacks": {"electron_barrier_ev": 3.2, "hole_barrier_ev": 0.585, "percent_with_a_gap": 100.0}, "partly_crystallised": true, "strongest_bragg_peak_of_the_cations": 0.558, "closest_pair_across_without_hydrogen": {"atoms": "S–O", "angstrom": 2.83}, "hydrogens_on_no_anion": 0, "oxygens_with_two_or_more_hydrogens": 1, "quench_ps": 15.0, "structure_from_learned_potential": {"lattice_angstrom": [[11.0, 0.0, 0.0], [-5.5, 9.526, 0.0], [0.0, 0.0, 23.731]], "sites_fractional": [["Mo", 0.198, 0.664, 0.0622], ["S", 0.8637, 0.3307, 0.9969], ["S", 0.8635, 0.3305, 0.1279], ["Mo", 0.3663, 0.9965, 0.0626], ["S", 0.0306, 0.6648, 0.9975], ["S", 0.0314, 0.6623, 0.1287], ["Mo", 0.1982, 0.1619, 0.063], ["S", 0.8643, 0.8306, 0.9991], ["S", 0.863, 0.8293, 0.13], ["Mo", 0.3647, 0.4966, 0.0616], ["S", 0.0289, 0.1611, 0.9987], ["S", 0.0321, 0.1664, 0.1281], ["Mo", 0.5312, 0.8314, 0.0639], ["S", 0.1975, 0.4968, 0.9962], ["S", 0.198, 0.497, 0.1258], ["Mo", 0.5302, 0.329, 0.0626], ["S", 0.1977, 0.9942, 0.9982], ["S", 0.2027, 0.997, 0.1277], ["Mo", 0.6967, 0.6632, 0.0641], ["S", 0.3624, 0.3272, 0.997], ["S", 0.364, 0.3303, 0.128], ["Mo", 0.8627, 0.9966, 0.0646], ["S", 0.5334, 0.6673, 0.9983], ["S", 0.5291, 0.6625, 0.1286], ["Mo", 0.6966, 0.1636, 0.0628], ["S", 0.3659, 0.8303, 0.9972], ["S", 0.3631, 0.8294, 0.1287], ["Mo", 0.864, 0.4972, 0.0628], ["S", 0.5311, 0.1635, 0.9969], ["S", 0.5307, 0.1639, 0.1284], ["Mo", 0.0317, 0.8299, 0.0643], ["S", 0.6971, 0.4982, 0.9978], ["S", 0.6967, 0.4952, 0.1287], ["Mo", 0.0305, 0.3308, 0.0621], ["S", 0.6982, 0.9969, 0.9982], ["S", 0.6967, 0.9993, 0.1298], ["O", 0.5949, 0.9277, 0.7718], ["O", 0.9683, 0.3381, 0.627], ["O", 0.7023, 0.8737, 0.6785], ["O", 0.5431, 0.5511, 0.4062], ["O", 0.3991, 0.1436, 0.2705], ["La", 0.2783, 0.3974, 0.4276], ["O", 0.0604, 0.4783, 0.2326], ["O", 0.9595, 0.4793, 0.5277], ["O", 0.0612, 0.9109, 0.6646], ["O", 0.6649, 0.2565, 0.4611], ["Ta", 0.6284, 0.0734, 0.4785], ["La", 0.9392, 0.7479, 0.3817], ["O", 0.2465, 0.4252, 0.6617], ["O", 0.8946, 0.9506, 0.5786], ["O", 0.0417, 0.865, 0.4792], ["La", 0.6261, 0.4376, 0.4872], ["O", 0.4406, 0.2305, 0.7201], ["La", 0.2852, 0.7557, 0.378], ["O", 0.6327, 0.8926, 0.4954], ["O", 0.58, 0.8058, 0.3729], ["O", 0.5398, 0.3319, 0.5753], ["O", 0.4119, 0.232, 0.3752], ["O", 0.9048, 0.2469, 0.7588], ["O", 0.4471, 0.9681, 0.4453], ["Ta", 0.1863, 0.635, 0.7895], ["O", 0.9819, 0.1303, 0.673], ["O", 0.0125, 0.5208, 0.8345], ["La", 0.364, 0.7573, 0.5342], ["O", 0.025, 0.5992, 0.3476], ["La", 0.9015, 0.395, 0.4162], ["O", 0.5612, 0.4388, 0.2789], ["O", 0.3733, 0.3067, 0.4853], ["La", 0.2777, 0.061, 0.4603], ["O", 0.2606, 0.2024, 0.6501], ["La", 0.8459, 0.9869, 0.755], ["O", 0.6668, 0.2175, 0.2927], ["O", 0.5988, 0.0761, 0.6809], ["La", 0.5154, 0.6848, 0.8144], ["O", 0.3302, 0.5384, 0.2431], ["O", 0.5749, 0.6208, 0.5227], ["O", 0.9191, 0.941, 0.3226], ["O", 0.0215, 0.7052, 0.7572], ["O", 0.0937, 0.2164, 0.5619], ["O", 0.9618, 0.3233, 0.3276], ["Ta", 0.5933, 0.7256, 0.4452], ["O", 0.1826, 0.9085, 0.3719], ["O", 0.1301, 0.0777, 0.8869], ["Ta", 0.8736, 0.8601, 0.2524], ["O", 0.0282, 0.2681, 0.8696], ["O", 0.3276, 0.8944, 0.6897], ["O", 0.7924, 0.8127, 0.4356], ["Ta", 0.0721, 0.3362, 0.6952], ["O", 0.2689, 0.5548, 0.8333], ["La", 0.9275, 0.0417, 0.4741], ["O", 0.2624, 0.8175, 0.8121], ["O", 0.0884, 0.5144, 0.7211], ["O", 0.213, 0.0482, 0.5627], ["Ta", 0.3757, 0.3638, 0.7099], ["La", 0.3535, 0.3896, 0.575], ["Ta", 0.0163, 0.6963, 0.5116], ["O", 0.7382, 0.2232, 0.8561], ["O", 0.7639, 0.1, 0.4157], ["O", 0.8677, 0.5865, 0.4555], ["Ta", 0.9203, 0.3234, 0.8325], ["La", 0.7624, 0.0712, 0.6144], ["La", 0.5198, 0.6249, 0.3034], ["La", 0.5905, 0.1788, 0.7778], ["O", 0.3869, 0.6574, 0.4512], ["O", 0.0613, 0.9941, 0.2254], ["La", 0.1915, 0.096, 0.3205], ["Ta", 0.559, 0.2991, 0.3223], ["Ta", 0.0302, 0.3599, 0.5435], ["O", 0.7275, 0.4275, 0.3611], ["O", 0.4712, 0.5215, 0.8893], ["Ta", 0.1352, 0.4107, 0.2863], ["O", 0.1657, 0.7588, 0.5704], ["O", 0.3789, 0.1464, 0.8281], ["O", 0.1608, 0.6988, 0.463], ["O", 0.3664, 0.6933, 0.7402], ["O", 0.8573, 0.693, 0.2727], ["O", 0.6987, 0.8437, 0.2507], ["O", 0.0524, 0.3286, 0.4636], ["O", 0.2214, 0.5021, 0.5487], ["La", 0.8748, 0.4739, 0.2722], ["O", 0.1327, 0.1368, 0.4154], ["La", 0.7005, 0.0287, 0.3229], ["O", 0.5499, 0.0483, 0.554], ["La", 0.2651, 0.3258, 0.8507], ["O", 0.832, 0.1742, 0.5265], ["O", 0.1447, 0.2533, 0.2702], ["Ta", 0.4845, 0.8639, 0.6972], ["O", 0.4553, 0.8719, 0.2979], ["La", 0.2016, 0.9677, 0.7588], ["La", 0.7066, 0.7063, 0.6135], ["La", 0.042, 0.6793, 0.6507], ["O", 0.8033, 0.6162, 0.685], ["O", 0.0252, 0.9808, 0.7943], ["O", 0.4786, 0.7953, 0.6237], ["O", 0.1834, 0.2913, 0.752], ["O", 0.7399, 0.4262, 0.78], ["O", 0.4486, 0.4621, 0.777], ["Ta", 0.8228, 0.6134, 0.7614], ["La", 0.4392, 0.1278, 0.6215], ["O", 0.8883, 0.6672, 0.5745], ["O", 0.2687, 0.5206, 0.3449], ["Ta", 0.0824, 0.0533, 0.6128], ["O", 0.7459, 0.7182, 0.7909], ["O", 0.5049, 0.495, 0.6595], ["H", 0.0878, 0.0822, 0.2064], ["H", 0.424, 0.8933, 0.2634], ["H", 0.4253, 0.1368, 0.2324], ["H", 0.3264, 0.5332, 0.2026], ["H", 0.0599, 0.0661, 0.9139], ["H", 0.5451, 0.511, 0.9062], ["H", 0.3573, 0.0991, 0.8641], ["H", 0.0753, 0.0287, 0.8496]]}, "structure_after_r2scan": {"lattice_angstrom": [[11.0, 0.0, 0.0], [-5.5, 9.526, 0.0], [0.0, 0.0, 23.731]], "sites_fractional": [["Mo", 0.2023, 0.6805, 0.0599], ["S", 0.8688, 0.3477, 0.9944], ["S", 0.8676, 0.3473, 0.1263], ["Mo", 0.3695, 0.0133, 0.0607], ["S", 0.0353, 0.6814, 0.9947], ["S", 0.0359, 0.6791, 0.1267], ["Mo", 0.2011, 0.1785, 0.0618], ["S", 0.8691, 0.848, 0.996], ["S", 0.8658, 0.8431, 0.1273], ["Mo", 0.3686, 0.5132, 0.0595], ["S", 0.0337, 0.1797, 0.997], ["S", 0.035, 0.1826, 0.1269], ["Mo", 0.5356, 0.8471, 0.0613], ["S", 0.2014, 0.5132, 0.9936], ["S", 0.2037, 0.5146, 0.1245], ["Mo", 0.5344, 0.3461, 0.0603], ["S", 0.2025, 0.0126, 0.9956], ["S", 0.205, 0.0131, 0.1267], ["Mo", 0.7005, 0.6792, 0.0608], ["S", 0.365, 0.3427, 0.995], ["S", 0.3686, 0.3473, 0.1267], ["Mo", 0.8676, 0.0134, 0.0623], ["S", 0.5359, 0.6822, 0.9949], ["S", 0.5337, 0.6784, 0.1265], ["Mo", 0.7022, 0.1808, 0.0604], ["S", 0.3699, 0.8472, 0.9945], ["S", 0.3681, 0.8461, 0.1267], ["Mo", 0.8684, 0.5138, 0.0604], ["S", 0.5355, 0.1799, 0.9944], ["S", 0.5358, 0.181, 0.1263], ["Mo", 0.036, 0.8468, 0.0616], ["S", 0.7012, 0.5136, 0.9946], ["S", 0.7009, 0.512, 0.1264], ["Mo", 0.035, 0.3481, 0.0607], ["S", 0.7028, 0.0133, 0.9953], ["S", 0.7007, 0.0147, 0.1273], ["O", 0.5938, 0.9246, 0.774], ["O", 0.9731, 0.3401, 0.6265], ["O", 0.6933, 0.853, 0.6843], ["O", 0.5442, 0.5428, 0.4073], ["O", 0.3988, 0.125, 0.2673], ["La", 0.2761, 0.3936, 0.4342], ["O", 0.0617, 0.4679, 0.2296], ["O", 0.9671, 0.4758, 0.5249], ["O", 0.0521, 0.898, 0.666], ["O", 0.6681, 0.2523, 0.4606], ["Ta", 0.6282, 0.0677, 0.4781], ["La", 0.941, 0.7391, 0.3818], ["O", 0.2428, 0.4141, 0.6629], ["O", 0.8883, 0.9368, 0.58], ["O", 0.0333, 0.8584, 0.4809], ["La", 0.6275, 0.4304, 0.4895], ["O", 0.4414, 0.2225, 0.722], ["La", 0.2912, 0.7517, 0.3767], ["O", 0.6362, 0.8885, 0.4948], ["O", 0.5677, 0.7898, 0.3701], ["O", 0.5404, 0.3264, 0.5777], ["O", 0.4182, 0.2094, 0.3754], ["O", 0.9009, 0.2397, 0.7575], ["O", 0.451, 0.9639, 0.4432], ["Ta", 0.1911, 0.633, 0.7918], ["O", 0.9762, 0.1215, 0.6721], ["O", 0.019, 0.5245, 0.8377], ["La", 0.3619, 0.7506, 0.5343], ["O", 0.0317, 0.5904, 0.3474], ["La", 0.8989, 0.3819, 0.4153], ["O", 0.5513, 0.4178, 0.2764], ["O", 0.3762, 0.295, 0.4859], ["La", 0.277, 0.0486, 0.4615], ["O", 0.255, 0.1878, 0.6535], ["La", 0.8483, 0.9852, 0.7551], ["O", 0.6768, 0.2153, 0.2914], ["O", 0.6026, 0.0693, 0.682], ["La", 0.5209, 0.6766, 0.8127], ["O", 0.333, 0.568, 0.2474], ["O", 0.5732, 0.6156, 0.5221], ["O", 0.9247, 0.9367, 0.3244], ["O", 0.0234, 0.6997, 0.757], ["O", 0.0896, 0.2043, 0.5627], ["O", 0.9694, 0.3165, 0.3247], ["Ta", 0.5921, 0.7173, 0.4465], ["O", 0.1811, 0.9025, 0.3703], ["O", 0.0946, 0.0776, 0.8923], ["Ta", 0.876, 0.8588, 0.2541], ["O", 0.0242, 0.2733, 0.8661], ["O", 0.3312, 0.8901, 0.6919], ["O", 0.7883, 0.8076, 0.4304], ["Ta", 0.0656, 0.328, 0.6952], ["O", 0.2765, 0.5565, 0.8366], ["La", 0.9263, 0.0322, 0.4733], ["O", 0.2664, 0.8175, 0.8118], ["O", 0.0892, 0.5065, 0.7247], ["O", 0.2119, 0.0398, 0.5649], ["Ta", 0.3701, 0.3518, 0.711], ["La", 0.3482, 0.373, 0.5767], ["Ta", 0.0152, 0.6904, 0.5123], ["O", 0.735, 0.2114, 0.8578], ["O", 0.7647, 0.0951, 0.4153], ["O", 0.87, 0.5787, 0.4556], ["Ta", 0.9117, 0.3252, 0.8295], ["La", 0.7493, 0.047, 0.6117], ["La", 0.5214, 0.6064, 0.3067], ["La", 0.5823, 0.1593, 0.78], ["O", 0.3873, 0.6551, 0.4501], ["O", 0.0479, 0.0075, 0.2219], ["La", 0.1966, 0.0918, 0.323], ["Ta", 0.5626, 0.287, 0.3215], ["Ta", 0.0268, 0.3487, 0.5431], ["O", 0.7295, 0.4258, 0.3583], ["O", 0.4754, 0.5149, 0.8908], ["Ta", 0.141, 0.4043, 0.284], ["O", 0.1609, 0.7426, 0.5729], ["O", 0.3651, 0.1396, 0.831], ["O", 0.1709, 0.7156, 0.4638], ["O", 0.3684, 0.6857, 0.7403], ["O", 0.8661, 0.6906, 0.2702], ["O", 0.6975, 0.835, 0.253], ["O", 0.0431, 0.3109, 0.4628], ["O", 0.2235, 0.4859, 0.5425], ["La", 0.881, 0.4692, 0.2728], ["O", 0.1384, 0.1321, 0.4156], ["La", 0.6923, 0.0142, 0.3241], ["O", 0.5436, 0.0406, 0.5529], ["La", 0.26, 0.3204, 0.8495], ["O", 0.8295, 0.1675, 0.5277], ["O", 0.1595, 0.2543, 0.2623], ["Ta", 0.4878, 0.8576, 0.6985], ["O", 0.4495, 0.909, 0.3047], ["La", 0.1962, 0.9622, 0.7576], ["La", 0.7032, 0.6895, 0.6173], ["La", 0.035, 0.6634, 0.6522], ["O", 0.7971, 0.5939, 0.6886], ["O", 0.0206, 0.9716, 0.7979], ["O", 0.4903, 0.8032, 0.6223], ["O", 0.1795, 0.2806, 0.7525], ["O", 0.7595, 0.4086, 0.7836], ["O", 0.4452, 0.4503, 0.7785], ["Ta", 0.8263, 0.5968, 0.7646], ["La", 0.4391, 0.1193, 0.6239], ["O", 0.8836, 0.6545, 0.5747], ["O", 0.2724, 0.4948, 0.3459], ["Ta", 0.0768, 0.042, 0.6138], ["O", 0.7471, 0.698, 0.795], ["O", 0.4992, 0.4855, 0.6609], ["H", 0.0845, 0.1113, 0.2266], ["H", 0.4251, 0.9708, 0.2835], ["H", 0.4097, 0.1648, 0.23], ["H", 0.3233, 0.6023, 0.2112], ["H", 0.0256, 0.1075, 0.8986], ["H", 0.5514, 0.4965, 0.8973], ["H", 0.3443, 0.0875, 0.8659], ["H", 0.0594, 0.02, 0.854]]}, "definitions": "The barrier for holes is the channel's valence edge less the insulator's, and that for electrons is the insulator's conduction edge less the channel's. By our own rule, the glass's valence edge passes over one filled level for every 20 anions, which in oxides usually puts it 0.2 to 0.7 eV under the highest, and with nitrogen can put it further. Its conduction edge passes over up to as many empty levels that are spread over fewer than ten atoms.", "run_times": ["r²SCAN and HSE06 on the channel in our DFT code, 2 runs (3 to 12 atoms): 8 to 30 s each on 16 vCPUs (AMD EPYC, Intel Xeon).", "melt, quench and vibrations of the glass with PET-MAD, 6 runs (93 atoms): 707 to 1,874 s each on 4 vCPUs (AMD EPYC, Intel Xeon).", "r²SCAN relaxation of the glass in our DFT code, 6 runs (93 atoms): 169 to 746 s each on 16 vCPUs (AMD EPYC, Intel Xeon).", "levels of the glass in our DFT code, once with HSE06 and twice with dielectric-dependent PBE0, 6 runs (93 atoms): 213 to 417 s each on 16 vCPUs (AMD EPYC, Intel Xeon).", "melt and quench of the film with PET-MAD, 16 runs (116 atoms): 1,809 to 2,712 s each on 4 vCPUs (AMD EPYC).", "relaxation of the sheet on the film with PET-MAD and D3, 16 runs (152 atoms): 348 to 884 s each on 4 vCPUs (AMD EPYC).", "r²SCAN+rVV10 relaxation of the stack in our DFT code, 16 runs (152 atoms): 69 to 183 s each on 16 vCPUs (AMD EPYC, Intel Xeon)."]}